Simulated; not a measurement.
{"formula": "ErPdSb", "space_group": "F-43m", "property": "relaxed structure and ground state", "method": {"name": "PBE+D3", "program": "our DFT code", "in_general": "The crystal is relaxed with density functional theory in our DFT code, a plane-wave PAW code, using PBE+D3, with spin. That is PBE, a GGA functional, with the D3(BJ) correction for dispersion forces. DFT starts from a learned potential's guess (PET-MAD or PET-OMat) where that lies near the starting structure, and from the starting structure too where the guess goes far. A few collinear magnetic orders are tried wherever a moment survives, and the relaxation keeps the starting symmetry unless such an order lowers it. All this is at 0 K, for perfectly ordered crystals, without zero-point energy, spin–orbit coupling or a Hubbard U.", "caveats": ["Holding 4f in the core can leave false steps in formation energy against La and Lu, which keep it in the valence. We haven't measured them in PBE+D3. A frozen 4f shell overstates the lanthanides' contraction. In our r²SCAN tests against measured cells, insulators' volumes were typically 2% too large with Pr or Nd and 1 to 2% too small with Dy to Tm, against 0.5% too large with Y, La or Lu.", "Our PAW files hold the 4f electrons of Er in the core, as those of a trivalent ion, so its 4f moments and levels are left out unless a method treats that shell by name."]}, "notes": ["Er is calculated as trivalent, with its 4f electrons held in the core, so their moment and levels are left out. Its PAW file is pslibrary's, regenerated by Quantum ESPRESSO 7.5's atomic code with an added f projector that was set by agreement with VASP.", "Holding 4f in the core can leave false steps in formation energy against La and Lu, which keep it in the valence. We haven't measured them in PBE+D3. A frozen 4f shell overstates the lanthanides' contraction. In our r²SCAN tests against measured cells, insulators' volumes were typically 2% too large with Pr or Nd and 1 to 2% too small with Dy to Tm, against 0.5% too large with Y, La or Lu."], "structure": {"cell": {"a": 6.48}, "sites": [["Er", "4a", 0, 0, 0], ["Pd", "4c", 0.25, 0.25, 0.25], ["Sb", "4b", 0.5, 0.5, 0.5]], "relaxed_in": "PBE+D3", "starting_structure": "a calculated one from the Materials Project", "before_relaxation": {"space_group": "F-43m", "cell": {"a": 6.524}, "sites": [["Er", "4a", 0, 0, 0], ["Pd", "4c", 0.25, 0.25, 0.25], ["Sb", "4b", 0.5, 0.5, 0.5]]}}, "values": {"volume_Å3_per_atom": 22.67, "density_g_per_cm3": 9.66, "formation_energy_eV_per_atom": -1.111, "band_gap_eV": 0.22, "least_direct_gap_eV": 0.94, "magnetic_order_without_4f_moments": "none"}, "notes_on_the_results": {"notes": ["Relaxed ErPdSb: space group F-43m, 3 atoms in the primitive cell, 22.67 Å³ per atom, 9.66 g/cm³", "Neighbours: Er has 4 Pd at 2.81 Å and 6 Sb at 3.24 Å. Pd has 4 Er at 2.81 Å and 4 Sb at 2.81 Å. Sb has 4 Pd at 2.81 Å and 6 Er at 3.24 Å.", "Formation energy: −1.111 eV per atom, from hcp Er (space group P6_3/mmc), fcc Pd (space group Fm-3m) and rhombohedral Sb (space group R-3m).", "Magnetism: no moments survive from a start with parallel spins. Er's 4f moment is left out, since its 4f electrons are held in the core.", "Band gap (PBE+D3): 0.22 eV, indirect, from Γ to X. The least direct gap is 0.94 eV, at a point near k = (0.07, 0.05, 0). Here k is in the reciprocal axes of the conventional cell."]}, "run_times": {"this_calculation": ["Our DFT code, PBE+D3 single point, 4 runs (3 atoms): from 2 s (6×6×6 k-mesh, light settings) to 4 s (5×5×5 k-mesh, spin-polarised) on 4 vCPUs (Intel Xeon), summing to 12 s.", "Our DFT code, PBE+D3 relaxation (3 atoms, 7×7×7 k-mesh, 5 steps): 10 s on 4 vCPUs (Intel Xeon).", "Our DFT code, PBE+D3 single point with band energies, 4 runs (3 atoms, 7×7×7 k-mesh): from 3 s (bands at 6 k-points) to 6 s (bands at 72 k-points) on 4 vCPUs (Intel Xeon), summing to 17 s.", "s-dftd3, D3 dispersion energies at several volumes (3 atoms): 1 s on 4 vCPUs (AMD EPYC).", "Together these used 2.7 vCPU-minutes."]}}